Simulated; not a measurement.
{"formula": "Rb2LiPuI5", "space_group": "Cmc2_1", "property": "relaxed structure and formation energy", "method": {"name": "r²SCAN+U (U = 1 eV on Pu)", "program": "dft", "known_error": "On 18 oxides and halides of Np and Pu in our tests, each left out of the fit of its elements' energies, it missed measured formation enthalpies by 0.04 eV per atom on average, but, partly against estimated enthalpies, it put some halides 0.05 to 0.27 too low."}, "notes": ["A learned potential took the relaxation's first steps, and DFT finished it. No distortion of lower symmetry was looked for, except any that an order of spins or orbitals brings, so the crystal may be unstable against one.", "The values with spin–orbit coupling rest on a further run, with no atom moved and the spins started along c. All the others leave it out.", "The hull is built from a list of measured and predicted phases of these elements, in the same method. Most of those were relaxed by a learned potential and then loosely by DFT, which in a few left the potential's cell as it was.", "The energies of the metals with a U, and of O₂, F₂ and Cl₂, each have a shift that is fitted to measured formation enthalpies.", "The density takes Pu's mass number as 244.", "A label such as Rb1 counts that element's sites, in the structure's order.", "The formation energy is relative to bcc Rb, bcc Li, Pu's fitted energy and solid I₂.", "Our list of phases has no other structure of this formula, so none was compared.", "In our tests, r²SCAN+U put plutonium's dihalides, Pu₂Cl₅ and Pu₂Br₅ 40 to 110 meV per atom below mixtures of the metal and the trihalide. That is doubtful, since a study of the phase diagram of Pu and PuCl₃ found no lower chloride (Los Alamos report LADC-5728).", "The moments on plutonium are the spins alone, without the orbital moment, which opposes the spin and is usually as large or larger. The real moments on plutonium, and their order, may be quite different, or they may vanish. With five 5f electrons plutonium's real moment is about 1 μB at most, and with six it is zero, so a larger spin here doesn't mean a larger real moment.", "Plutonium has no stable isotope, so this crystal is radioactive.", "Its two gaps alone don't show whether spin–orbit coupling has inverted the bands.", "The formation energy isn't corrected for spin–orbit coupling.", "In our tests on NpO₂ and PuO₂, the gap in r²SCAN+U was 0.9 to 1.4 eV too narrow (against the measured gaps in McCleskey et al., J. Appl. Phys. 113, 013515, 2013).", "With spin–orbit coupling a gap in r²SCAN+U is usually too narrow, unless the bands are inverted, so it needn't be nearer the real one than the gap without.", "r²SCAN+U can choose the wrong magnetic order, or give one to a crystal that really has none."], "caution": "Some of these results are doubtful; see the notes after them.", "values": {"formation_energy_eV_per_atom": -1.575, "energy_above_hull_meV_per_atom": 0, "band_gap_eV": 0.51, "gap_is_direct": true, "least_direct_gap_eV": 0.51, "density_g_per_cm3": 4.55, "volume_Å3_per_atom": 42.79, "magnetic_order": "ferromagnetic", "kind_of_order_is_decided_in_this_method": false, "net_moment_μB_per_formula_unit": 6.0, "band_gap_with_spin_orbit_eV": 0.21, "dimensions_of_bonding": 3, "is_polar": true, "nearest_neighbours_Å": {"Li–I": 2.69, "Pu–I": 3.21, "Rb–I": 3.62}, "neighbours": {"Rb1": "8 I at 3.63 to 4.12 Å", "Rb2": "7 I at 3.62 to 3.98 Å [1 more I at 4.69 Å]", "Li": "4 I (1 at 2.69, 2 at 2.80 and 1 at 2.95 Å) [LiI₄ tetrahedron, angles 100 to 119°]", "Pu": "6 I at 3.21 to 3.30 Å [PuI₆ octahedron, angles 86 to 95°]", "I1": "2 Li at 2.80 Å (119° apart), 1 Pu at 3.26 Å and 1 Rb at 4.08 Å", "I2": "2 Pu at 3.27 Å (95° apart) and 3 Rb (2 at 3.83 and 1 at 3.84 Å)", "I3": "1 Li at 2.95 Å, 2 Pu at 3.30 Å and 3 Rb (1 at 3.98 and 2 at 4.12 Å)", "I4": "1 Pu at 3.21 Å and 4 Rb at 3.70 Å", "I5": "1 Li at 2.69 Å and 4 Rb (2 at 3.62 and 2 at 3.63 Å)"}, "lowest_mixture_of_other_formulas": [{"formula": "Rb2LiI3", "space_group": "Pnma", "share_of_atoms": 0.667, "formation_energy_eV_per_atom": -1.62, "structure_is_from": "Alexandria"}, {"formula": "PuI2", "space_group": "P6_3mc", "share_of_atoms": 0.333, "formation_energy_eV_per_atom": -1.474, "structure_is_by_analogy": true}], "energy_above_that_mixture_meV_per_atom": -4}, "structure": {"cell": {"a": 4.816, "b": 21.028, "c": 15.212}, "sites": [["Rb", "4a", 0, 0.1091, 0], ["Rb", "4a", 0, 0.1255, 0.359], ["Li", "4a", 0, 0.4457, 0.2543], ["Pu", "4a", 0, 0.2007, 0.6629], ["I", "4a", 0, 0.0459, 0.6614], ["I", "4a", 0, 0.2914, 0.0179], ["I", "4a", 0, 0.3112, 0.3101], ["I", "4a", 0, 0.3531, 0.677], ["I", "4a", 0, 0.5031, 0.412]], "relaxed_in": "r²SCAN+U (U = 1 eV on Pu)", "before_relaxation": {"source": "a calculated one from the Alexandria database", "space_group": "Cmc2_1", "cell": {"a": 4.76, "b": 21.692, "c": 15.312}, "sites": [["Rb", "4a", 0, 0.1079, 0], ["Rb", "4a", 0, 0.1217, 0.3651], ["Li", "4a", 0, 0.4344, 0.2412], ["Pu", "4a", 0, 0.2068, 0.6585], ["I", "4a", 0, 0.0583, 0.6444], ["I", "4a", 0, 0.286, 0.0156], ["I", "4a", 0, 0.307, 0.3015], ["I", "4a", 0, 0.3533, 0.6785], ["I", "4a", 0, 0.4958, 0.3954]]}}, "notes_on_the_results": {"notes": ["Through its 4 I, Li shares edges with 2 Pu, and corners with 2 Li (Li–I–Li 119°). Through its 6 I, Pu shares edges with 2 Li and 2 Pu. That count leaves out Rb.", "The magnetic order is undecided, since the lowest states are too close to rank with confidence.", "The gap depends on the order: in r²SCAN+U and on the same k-points, another state, with opposed spins and no net moment, has a gap that is 0.12 eV wider.", "Occupations of the f shells' natural orbitals, out of 1 for each spin, with U = 1 eV on Pu: Pu, majority 1.00 × 3, 0.99 × 2, 0.97, 0.02 and minority 0.01 × 4, 0.00 × 3. These 5f orbitals are found without spin–orbit coupling, which would mix them, so the real states are combinations of them.", "The electrons with a U may settle in several states, and this is the lowest that a search found in this cell.", "The band gap is direct, at the zone-boundary point k = (0, 1, 0). Both edges of the gap belong to the majority spin. The valence bands are as high at Γ, to within 0.01 eV. Here k is in the reciprocal axes of the conventional cell."]}, "run_times": {"relaxation_and_ground_state": ["The learned potential PET-OMat, first guess at the structure, which DFT may not use (18 atoms): 13 s on 4 vCPUs (AMD EPYC).", "r²SCAN+U single point, with its SCF unconverged (18 atoms, 20 k-points, spin-polarised): 26 min on 4 vCPUs (Intel Xeon).", "r²SCAN+U single point, 9 runs (spin-polarised): from 61 s (18 atoms, 20 k-points, light settings) to 19 min (18 atoms, 80 k-points) on 16 vCPUs (Intel Xeon), summing to 41 min.", "r²SCAN+U single point, 6 runs (18 atoms, spin-polarised): from 1.7 min (10 k-points, light settings) to 4.6 min (20 k-points) on 4 vCPUs (Intel Xeon), summing to 20 min.", "r²SCAN+U single point (72 atoms, 24 k-points, spin-polarised, light settings): 19 min on 32 vCPUs (Intel Xeon).", "r²SCAN+U search for the lowest filling of the orbitals, 2 runs (18 atoms, 5 k-points, spin-polarised, light settings): 8.1 to 9.3 min each on 4 vCPUs (Intel Xeon).", "r²SCAN+U relaxation, 3 runs (18 atoms, spin-polarised): from 16 min to 37 min (both of those: 81 k-points, 2 steps) on 16 vCPUs (Intel Xeon), summing to 79 min.", "r²SCAN+U single point with band energies, 3 runs (18 atoms, spin-polarised): from 2.8 min (20 k-points, bands at 7 k-points) to 5.7 min (81 k-points, bands at 67 k-points) on 16 vCPUs (Intel Xeon), summing to 13 min.", "r²SCAN+U+SOC single point with band energies (18 atoms, 20 k-points, bands at 7 k-points): 33 min on 16 vCPUs (Intel Xeon).", "r²SCAN+U+SOC single point with band energies (18 atoms, 20 k-points, with a search for the band edges over many further k-points): 45 min on 32 vCPUs (Intel Xeon).", "Together these used 83 vCPU-hours."]}}